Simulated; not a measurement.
{"property": "migration barrier of a dopant or an impurity", "host": "SiGe", "host_structure": "ordered zinc-blende", "guest": "Al", "defect": "interstitial Al", "charge": 1, "unpaired_electrons": 0, "choice_of_charge": "A rough first look in r²SCAN tried the charges +3 and +1. This one was taken as the lowest of those over part of the gap. It needn't be the stable one at a given Fermi level.", "definition": "The highest point of the lowest path that was found on which the guest can travel without end in at least one direction, counted from the defect's lowest form (a form is a relaxed local minimum), at a fixed charge and spin. As for diffusion in equilibrium, the path needn't pass through that form, though a guest that starts there has to get out of it first. The guest may take a host atom's site while that atom stays beside it (within 3.3 Å for the lowest form, unless the path has a lower one, and about 4.7 Å on the way, or 0.3 Å more in the larger cell). It leaves out the energy to form the defect, and any trapping at others.", "method": "Plane-wave PAW DFT in our DFT code, on the host's r²SCAN lattice, with the supercell fixed and all atoms free. Forms were relaxed from many starts and joined by climbing-image elastic bands, in r²SCAN at 420 eV, in 64 sites with 2×2×2 k-points. The search then went on from its low forms and hops in 216 sites with one mean-value k-point. In all it took 121 relaxations and 71 bands in r²SCAN. r²SCAN's barrier is from single points on the deciding structures, at 520 eV with 2×2×2 k-points. HSE06's adds to each of those the change from r²SCAN to HSE06 in the 64-site cell, where both relaxed the forms and the bands. HSE06 had no search of its own. The barrier has no spin polarisation. Single points at 420 eV, with the searches' k-points, then tested the lowest form and the highest saddle against r²SCAN's triplet and, if that lay under 2.5 eV above, against a start with opposite spins. Warnings about magnetism can come from those. A charged cell has a uniform background, and no correction, which would nearly cancel in a barrier. There is no zero-point, thermal, spin–orbit or added dispersion term.", "known_errors": "Against measured barriers of interstitials, r²SCAN missed 13 in covalent semiconductors, mostly silicon, by 0.11 eV on average (at worst 0.75 too low); 5 of H, Li and He in TiO₂, SnO₂ and In₂O₃ by 0.42 eV on average (at worst 1.15 too low); and 10 loosely measured ones, most in nitrides, by 0.43 eV on average (at worst 1.15 too low). HSE06 did about as well. None was of a halogen or in HfO₂, ZrO₂ or Al₂O₃, and a measured barrier can include trapping or be along a harder direction. The search can miss a lower form or path. A second one, with other random starts and twice the effort, moved 3 of 97 barriers by over 0.1 eV. VASP, on the same structures, came within 0.02 eV of 18 r²SCAN barriers of closed-shell defects in hosts with a gap, on average, and 0.11 at worst.", "doubts": ["Some of these results are doubtful; see the notes after them."], "migration_barrier_eV": {"r2SCAN": 1.32, "HSE06": 1.39}, "r2SCAN_barrier_is_for_travel": "in all three dimensions", "directions": {"about": "These are r²SCAN's as relaxed, and those by extent count from form A. Directions and planes are in the conventional cell, and stand for their equivalents, which together may span more dimensions than one path does. All but the lowest had a lighter search, and so are upper bounds.", "r2SCAN_barriers_by_extent_of_travel_eV": {"in all three dimensions": 1.33}}, "path": {"about": "Structures and energies here are r²SCAN's as relaxed, before the final single points, and energies count from form A. A letter stands for all of a form's copies by symmetry, and a hop may be taken either way. Up to five of the lowest forms are listed, with those on the path. Other atoms than those named may lie well off their sites.", "forms": {"A": {"r2SCAN_energy_eV": 0.0, "is": "Al between the sites. Nearest to the guest are 4 Si at 2.50 to 2.51 Å and 6 Ge at 2.83 to 2.84 Å."}, "B": {"r2SCAN_energy_eV": 0.24, "is": "Al on a site of Si, with a displaced Si atom 2.4 Å from it. Nearest to the guest are 4 Ge at 2.39 to 2.58 Å and 1 Si at 2.41 Å."}, "C": {"r2SCAN_energy_eV": 0.34, "is": "Al between the sites. Nearest to the guest are 4 Ge at 2.55 to 2.56 Å and 6 Si at 2.79 to 2.82 Å."}, "D": {"r2SCAN_energy_eV": 0.57, "is": "Al on a site of Ge, with a displaced Ge atom 2.7 Å from it. Nearest to the guest are 4 Si at 2.40 to 2.57 Å and 1 Ge at 2.67 Å."}, "E": {"r2SCAN_energy_eV": 0.61, "is": "Al 0.3 Å from a site of Ge, with a displaced Ge atom 2.4 Å from it. Nearest to the guest are 1 Si at 2.36 Å, 1 Ge at 2.40 Å and 3 Si at 2.59 Å."}}, "hops": [{"hop": 1, "between": ["A", "B"], "largest_moves": "Al by 2.3 Å and Si by 2.1 Å", "r2SCAN_energies_along_it_eV": [0.0, 0.51, 1.33, 1.09, 0.84, 0.46, 0.24], "is_the_highest": true}], "a_sequence_of_hops_that_repeats": [1, 1], "at_the_highest_saddle": "Nearest to the guest are 1 Ge at 2.43 Å, 4 Si at 2.53 to 2.77 Å and 2 Ge at 2.77 to 2.78 Å."}, "other_spins_with_energies_over_this_lowest_form": [{"unpaired_electrons": 2, "lowest_form_eV": {"r2SCAN": 0.84, "HSE06": 0.94}, "top_of_its_path_eV": {"r2SCAN": 1.22, "HSE06": 1.33}}], "r2SCAN_as_relaxed_by_sites_in_the_supercell_eV": {"64": 1.3, "216": 1.33, "64, for the larger cell's form and saddle": 1.31}, "structures": {"about": "The cells are the host's r²SCAN ones. The atoms are those within 4.5 Å of the guest, in Å from it, as r²SCAN relaxed them. The saddle needn't lie beside the lowest form.", "space_group": "F-43m (216)", "conventional_cell_ang": [[5.545, 0.0, 0.0], [0.0, 5.545, 0.0], [0.0, 0.0, 5.545]], "supercell_ang": [[0.0, 0.0, 16.635], [16.635, 0.0, 0.0], [0.0, 16.635, 0.0]], "lowest_form": ["Al 0.00 0.00 0.00", "Si -1.45 1.44 -1.44", "Si 1.44 -1.45 -1.44", "Si 1.44 1.44 1.45", "Si -1.45 -1.45 1.45", "Ge -0.01 -0.01 -2.83", "Ge -0.01 2.83 0.01", "Ge 2.83 0.00 0.01", "Ge 0.00 -2.84 0.00", "Ge 0.00 0.00 2.84", "Ge -2.84 0.00 0.00"], "highest_saddle": ["Al 0.00 0.00 0.00", "Ge 0.31 2.39 0.32", "Si -1.77 0.31 -1.79", "Si 1.75 1.01 1.73", "Si -1.15 -1.91 1.62", "Si 1.64 -1.91 -1.16", "Ge -2.69 -0.62 0.27", "Ge 0.29 -0.63 -2.70", "Ge 0.26 -0.46 3.00", "Ge 3.01 -0.45 0.25", "Ge 0.23 -3.31 0.21", "Si 1.66 3.68 -1.15", "Si -1.14 3.69 1.66", "Ge -2.59 2.36 -2.59", "Si -3.94 0.91 1.63", "Si 1.64 0.91 -3.95"]}, "notes_on_the_results": {"doubts": ["At the highest saddle the closed shell isn't the lowest electronic state. With opposite spins free to part, and no net moment, a single point is lower in r²SCAN by 0.15 eV; in HSE06, on r²SCAN's structure in the smaller cell, by 0.15 eV; in HSE06, at its own highest saddle in the smaller cell, by 0.12 eV. In r²SCAN a state with two unpaired electrons is 0.15 eV lower than the closed shell. The barrier as calculated is the closed shell's, and so may be too high.", "If the spin changes on the way, to 2 unpaired electrons, the barrier in r²SCAN could be as low as 1.22 eV. The crossing between the spins wasn't calculated."]}, "warnings_in_any_run_including_those_set_aside": {"cutoff_below_recommended": "The cutoff of 420 eV is below the recommended 500 eV.", "neb_end_point": "The first end point has a residual force of 0.0941 eV/Å, so the barrier from this end point is underestimated.", "lost_moment": "An atom or the cell lost its initial magnetic moment.", "changed_spin": "The magnetic moment of an atom or the cell changed by 0.1 Bohr magnetons between two SCF runs.", "neb_electronic_states": "The barrier may be based on energies from two different electronic states.", "excitonic_instability": "This calculation may have missed a lower-energy state that has a band gap or unpaired electrons.", "gap_may_close": "At the first end point and image 1 and the last end point: The band gap may be spurious or overestimated because this calculation uses exact exchange with too few k-points."}, "run_times": ["a first look at one charge, with several r²SCAN relaxations side by side, in our DFT code (65 atoms): 478 s on 16 vCPUs (AMD EPYC).", "a stretch of the search, which is many r²SCAN relaxations and elastic bands, in our DFT code, 8 runs (65 to 217 atoms): 1,475 to 6,781 s each on 16 vCPUs (AMD EPYC).", "r²SCAN single point, in our DFT code, 6 runs (65 atoms): 27 to 53 s each on 16 vCPUs (AMD EPYC).", "r²SCAN single point, at the higher cutoff and on the finer mesh, in our DFT code, 5 runs (217 atoms): 302 to 766 s each on 16 vCPUs (AMD EPYC).", "relaxations in r²SCAN and then in HSE06, in our DFT code, 3 runs (65 atoms): 147 to 530 s each on 16 vCPUs (AMD EPYC).", "elastic bands in r²SCAN and then in HSE06, with their ends' relaxations, in our DFT code (65 atoms): 1,023 s on 16 vCPUs (AMD EPYC).", "HSE06 single point, in our DFT code, 2 runs (65 atoms): 188 to 280 s each on 16 vCPUs (AMD EPYC).", "r²SCAN single points that test a closed shell against spin-polarised states, in our DFT code (217 atoms): 751 s on 16 vCPUs (AMD EPYC).", "r²SCAN and HSE06 single points that test a closed shell against spin-polarised states, in our DFT code, 2 runs (65 atoms): 988 to 1,117 s each on 16 vCPUs (AMD EPYC).", "a stretch of the search, which is many r²SCAN relaxations and elastic bands, in our DFT code (217 atoms): 2,985 s on 32 vCPUs (AMD EPYC).", "elastic bands in r²SCAN and then in HSE06, with their ends' relaxations, in our DFT code (65 atoms): 1,172 s on 32 vCPUs (AMD EPYC)."]}